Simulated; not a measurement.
{"property": "binding energies and charge levels of a defect pair", "host": "wurtzite AlN", "formula": "AlN", "space_group": "P6_3mc", "defect": "Hf on a site of Al next to S on a site of N", "symbol": "Hf_Al–S_N", "method": "The defects' values and the gaps are calculated by DFT, and not measured. The main ones are the hybrid HSE06's, with PBE0's and r²SCAN's beside them where those were obtained. The program is the DFT code, a plane-wave PAW code, at 420 eV, with one mean-value k-point in each supercell. In every functional the cell is held at r²SCAN's lattice, and the host's sites and the distances between them are r²SCAN's. At each charge r²SCAN relaxed many starts in the small cell (sites, bonds made or broken, spins and random moves), and the best of those in the main cell. HSE06 then relaxed the best few at the charges that might be stable, with further starts where a carrier might settle on one atom. PBE0, whose gap is wider, relaxed HSE06's lowest states again. Charged cells have Kumagai and Oba's correction (Phys. Rev. B 89, 195205), by our own code, with the static permittivity. Band edges are the perfect crystal's in the same functional, a hybrid's from a coarse mesh plus r²SCAN's change to a fine one, and they aren't shifted to the measured gap. As a check of the size, r²SCAN's lowest structures were relaxed again in the large cell. There is no spin–orbit coupling, dispersion term or vibrational energy. Each run's spin is collinear and fixed. Open shells with no net spin were tried only on dangling bonds in a covalent crystal, or where some moments had turned over by themselves. Holes on separate anions were mostly tried only with parallel spins, so their net spin is undecided.", "known_error": "Against 60 measured levels of pairs, most of them in Si and none a deep one in an oxide, this method's HSE06 missed by 0.09 eV on average and by at most 0.42, so close levels or spins may be in the wrong order, and 14 of the 60 came out metastable or at or beyond a band's edge. Against 18 measured binding energies HSE06 missed by 0.21 eV on average and by at most 0.74, nearly always binding too strongly. Other functionals' values weren't checked against measurements. Levels in wide-gap oxides and nitrides are probably less sure, since they move with the share of exact exchange. The large cell moved about 95% of r²SCAN's levels and bindings by 0.09 eV or less, though it tends to move a layered host's further. Searching 61 defects again, with three times the random moves, found a lower state in HSE06 for 5 of them, by 0.2 to 0.5 eV, and at 7 of 183 stable charges.", "definitions": "The two parts are nearest neighbours of their kinds of site, and an interstitial lies beside its partner or on an atom beside it. A binding energy is the separate parts' energy less the pair's, so it's positive where they attract. At a fixed charge the parts share it in the cheapest way that their counted states allow, which may leave a hole (h⁺) or an electron (e⁻) to the crystal. At a given Fermi level each has its own stable charge, and electrons come and go at that level. A neutral defect is the lowest of its neutral state and its charged ones with their carriers given to the crystal, at the band's edge or self-trapped. Each charge has the lowest sites, shape and spin that were found for it, so a level may join states on unlike sites. Levels are thermodynamic. Stable charges, structures and unlabelled values are HSE06's. A level at or just beyond an edge is of a localised state, and may lie inside the real gap, above all where HSE06's is too narrow. Another functional's values are for the same charges, from its own valence band, and may lie outside its own gap. They're left out where no such state was obtained in it, or its lowest isn't counted. A state isn't counted if a carrier has over 30% of its weight spread on the far half of the atoms, so shallow, hydrogen-like levels are missing, and such a donor or acceptor shows as charged across the gap. Nor is one in which the host breaks down at an extreme charge, by joining its anions with more holes than the parts bring or by further atoms leaving their sites, though most that have a milder charge's shape do count, as do most pairs with v_O at +2. Such states weren't searched in full. A state's energy is its cell's less the perfect cell's, with its electrons exchanged at the valence band's top and no reservoir for its atoms. Its nearest atoms are in Å from its middle. An atom's moment is the spin in its share of the cell, which can be a neighbour's dangling bond's. A small v is a vacancy.", "notes_with_values_in_HSE06_unless_they_name_another_method": ["Some of these results are doubtful; see the notes after them."], "band_gap_eV": {"HSE06": 5.6, "PBE0": 6.32, "r2SCAN": 4.88}, "binding_energies": {"at_fixed_charge": [{"reaction": "Hf_Al(+1) + S_N(+1) → Hf_Al–S_N(+2)", "binding_eV": {"HSE06": -0.77, "PBE0": -0.77, "r2SCAN": -0.77, "r2SCAN_in_the_large_cell": -0.74}}, {"reaction": "Hf_Al(0) + S_N(+1) → Hf_Al–S_N(+1)", "binding_eV": {"HSE06": 0.36, "PBE0": 0.36, "r2SCAN": 0.3, "r2SCAN_in_the_large_cell": 0.33}}, {"reaction": "Hf_Al(0) + S_N(0) → Hf_Al–S_N(0)", "binding_eV": {"HSE06": 1.05, "PBE0": 1.03, "r2SCAN": 0.9, "r2SCAN_in_the_large_cell": 0.94}}], "by_fermi_level_in_HSE06": [{"fermi_level": "the valence band's top", "reaction": "Hf_Al(+1) + S_N(+1) → Hf_Al–S_N(+2)", "binding_eV": {"HSE06": -0.77}}, {"fermi_level": "mid-gap", "reaction": "Hf_Al(+1) + S_N(+1) → Hf_Al–S_N(+2)", "binding_eV": {"HSE06": -0.77}}, {"fermi_level": "the conduction band's bottom", "reaction": "Hf_Al(-1) + S_N(0) → Hf_Al–S_N(0) + e⁻", "binding_eV": {"HSE06": 0.9}}], "between_neutral_defects_in_HSE06": {"binding_eV": {"HSE06": 1.05}, "with_their_carriers_in_the_crystal": []}, "further_apart_in_r2SCAN": {"charge": 2, "about": "Some pairings beyond nearest neighbours, on the nearest pair's kinds of site, each relaxed once at its spin, with no search. A negative energy means that it's bound more strongly.", "pairings": [{"sites_apart_Å": 3.08, "energy_above_the_nearest_pair_eV": {"r2SCAN": -0.52}}, {"sites_apart_Å": 3.64, "energy_above_the_nearest_pair_eV": {"r2SCAN": -0.42}}, {"sites_apart_Å": 3.64, "energy_above_the_nearest_pair_eV": {"r2SCAN": -0.39}}, {"sites_apart_Å": 4.37, "energy_above_the_nearest_pair_eV": {"r2SCAN": -0.29}}, {"sites_apart_Å": 4.37, "energy_above_the_nearest_pair_eV": {"r2SCAN": -0.24}}]}}, "stable_charges_in_HSE06": [2, 1, 0], "charge_transition_levels": [{"transition": "(+2/+1)", "above_valence_band_eV": {"HSE06": 3.81, "PBE0": 4.19, "r2SCAN": 3.26, "r2SCAN_in_the_large_cell": 3.27}, "below_conduction_band_in_HSE06_eV": 1.79}, {"transition": "(+1/0)", "above_valence_band_eV": {"HSE06": 4.61, "PBE0": 5.0, "r2SCAN": 4.06, "r2SCAN_in_the_large_cell": 4.06}, "below_conduction_band_in_HSE06_eV": 0.99}], "levels_at_or_just_beyond_an_edge_in_HSE06": [{"transition": "(0/-1)", "above_valence_band_eV": {"HSE06": 5.63, "PBE0": 6.02, "r2SCAN": 4.99, "r2SCAN_in_the_large_cell": 5.03}, "below_conduction_band_in_HSE06_eV": -0.03, "below_conduction_band_in_PBE0_eV": 0.3}], "parts_alone": {"Hf_Al": {"stable_charges_in_HSE06": [1, 0, -1], "charge_transition_levels": [{"transition": "(+1/0)", "above_valence_band_eV": {"HSE06": 4.94, "PBE0": 5.32, "r2SCAN": 4.33, "r2SCAN_in_the_large_cell": 4.34}, "below_conduction_band_in_HSE06_eV": 0.66}, {"transition": "(0/-1)", "above_valence_band_eV": {"HSE06": 5.45, "PBE0": 5.83, "r2SCAN": 4.87, "r2SCAN_in_the_large_cell": 4.87}, "below_conduction_band_in_HSE06_eV": 0.15}]}, "S_N": {"stable_charges_in_HSE06": [1, 0], "charge_transition_levels": [{"transition": "(+1/0)", "above_valence_band_eV": {"HSE06": 5.29, "PBE0": 5.67, "r2SCAN": 4.65, "r2SCAN_in_the_large_cell": 4.67}, "below_conduction_band_in_HSE06_eV": 0.3}], "levels_at_or_just_beyond_an_edge_in_HSE06": [{"transition": "(0/-1)", "above_valence_band_eV": {"HSE06": 5.71, "PBE0": 6.09, "r2SCAN": 5.27, "r2SCAN_in_the_large_cell": 5.22}, "below_conduction_band_in_HSE06_eV": -0.11, "below_conduction_band_in_PBE0_eV": 0.24}]}}, "states": [{"method": "HSE06", "charge": 2, "stable_for_fermi_levels_eV": [0.0, 3.81], "net_spin_μB": 0, "structure": "One Hf lies 0.60 Å from a 4-fold site of Al, with 4 N at 2.01 to 2.30 Å and 1 S at 2.45 Å. One S lies on a 4-fold site of N, with 3 Al at 2.22 to 2.23 Å and 1 Hf at 2.45 Å. Those two atoms are 2.45 Å apart.", "energy_eV": {"HSE06": -15704.389}, "of_which_Kumagai_Oba_correction_eV": 1.337, "nearest_atoms": ["Hf 0.00 0.00 -1.22", "S 0.00 0.00 1.22", "N -1.73 -1.01 -1.31", "N 1.73 -1.01 -1.31", "N 0.00 2.01 -1.31", "Al 1.81 -1.05 1.97", "Al -1.81 -1.05 1.97", "Al 0.00 2.10 1.97", "N 0.00 0.00 -3.52"]}, {"method": "HSE06", "charge": 1, "stable_for_fermi_levels_eV": [3.81, 4.61], "net_spin_μB": 1, "structure": "One Hf lies 0.56 Å from a 4-fold site of Al, with 4 N at 2.03 to 2.41 Å and 1 S at 2.41 Å. One S lies on a 4-fold site of N, with 3 Al at 2.21 Å and 1 Hf at 2.41 Å. Those two atoms are 2.41 Å apart. Its largest moments, in μB, are 0.50 on Hf.", "energy_eV": {"HSE06": -15700.579}, "of_which_Kumagai_Oba_correction_eV": 0.465, "nearest_atoms": ["Hf 0.00 -0.05 -1.21", "S 0.00 0.05 1.21", "N -1.80 -0.97 -1.37", "N 1.80 -0.97 -1.37", "N 0.00 2.06 -1.33", "Al 1.80 -1.00 1.94", "Al 0.00 2.13 1.94", "Al -1.80 -1.00 1.94", "N 0.00 0.04 -3.61"]}, {"method": "HSE06", "charge": 0, "stable_for_fermi_levels_eV": [4.61, 5.6], "net_spin_μB": 2, "structure": "One S lies on a 4-fold site of N, with 3 Al at 2.19 Å and 1 Hf at 2.40 Å. One Hf lies 0.56 Å from a 4-fold site of Al, with 4 N at 2.10 to 2.45 Å and 1 S at 2.40 Å. Those two atoms are 2.40 Å apart. Its largest moments, in μB, are 0.89 on Hf and 0.18 on S.", "energy_eV": {"HSE06": -15695.971}, "of_which_Kumagai_Oba_correction_eV": 0, "nearest_atoms": ["S 0.00 0.00 1.20", "Hf 0.00 0.00 -1.20", "N 1.81 -1.05 -1.36", "N -1.81 -1.05 -1.36", "N 0.00 2.10 -1.36", "Al 1.77 -1.04 1.95", "Al -1.78 -1.03 1.95", "Al 0.00 2.05 1.95", "N 0.00 0.00 -3.65"], "next_state_found": {"method": "HSE06", "higher_by_eV": {"HSE06": 0.26}, "net_spin_μB": 0, "structure": "One Hf lies 0.59 Å from a 4-fold site of Al, with 4 N at 2.04 to 2.46 Å and 1 S at 2.40 Å. One S lies on a 4-fold site of N, with 3 Al at 2.19 to 2.20 Å and 1 Hf at 2.40 Å. Those two atoms are 2.40 Å apart."}}, {"method": "HSE06", "charge": -1, "stable_for_fermi_levels_eV": null, "net_spin_μB": 1, "structure": "One Hf lies 0.60 Å from a 4-fold site of Al, with 4 N at 2.12 to 2.49 Å, 1 S at 2.40 Å and 2 Al at 2.67 Å. One S lies on a 4-fold site of N, with 3 Al at 2.18 to 2.19 Å and 1 Hf at 2.40 Å. Those two atoms are 2.40 Å apart. Its largest moments, in μB, are 0.48 on Hf and 0.16 on S.", "energy_eV": {"HSE06": -15690.337}, "of_which_Kumagai_Oba_correction_eV": -0.085}, {"method": "HSE06", "charge": -2, "stable_for_fermi_levels_eV": null, "net_spin_μB": 0, "structure": "One Hf lies 0.64 Å from a 4-fold site of Al, with 4 N at 2.15 to 2.53 Å, 1 S at 2.38 Å and 3 Al at 2.62 to 2.64 Å. One S lies on a 4-fold site of N, with 3 Al at 2.19 Å and 1 Hf at 2.38 Å. Those two atoms are 2.38 Å apart.", "energy_eV": {"HSE06": -15684.19}, "of_which_Kumagai_Oba_correction_eV": 0.196}], "search": {"charges_tried": [-2, -1, 0, 1, 2, 3, 4], "r2SCAN_relaxations_in_the_small_cell": 375, "r2SCAN_relaxations_in_the_main_cell": 26, "HSE06_relaxations": 14}, "host_crystal": {"lattice": "relaxed in r²SCAN", "primitive_cell_Å": ["3.1066 0.0000 0.0000", "-1.5533 2.6904 0.0000", "0.0000 0.0000 4.9785"], "atoms_Å": ["Al 0.0000 1.7936 0.0010", "Al 1.5533 0.8968 2.4902", "N 0.0000 1.7936 1.9008", "N 1.5533 0.8968 4.3900"], "static_permittivity_in_r2SCAN_xx_yy_zz": [7.7, 7.7, 9.1], "supercells": {"small": {"atoms": 72, "nearest_image_Å": 9.6}, "main": {"atoms": 160, "nearest_image_Å": 12.4, "matrix": [[-4, 0, 0], [1, -2, 2], [2, 5, 0]], "k_point": [0.188, 0.145, 0.25]}, "large": {"atoms": 320, "nearest_image_Å": 15.9}}}, "notes_on_the_results": {"notes_with_values_in_HSE06_unless_they_name_another_method": ["Hf_Al(-1) has another spin within 0.1 eV, so its spin is undecided."]}, "run_times": ["search of many r²SCAN relaxations, four at a time, in the small cell, 11 runs (72 atoms): 371 to 1,100 s each on 16 vCPUs (AMD EPYC, Intel Xeon).", "r²SCAN relaxation, in the main cell, 32 runs: 26 to 265 s each on 8 vCPUs (AMD EPYC, Intel Xeon).", "HSE06 band edges, in the primitive cell (4 atoms): 8 s on 32 vCPUs (AMD EPYC).", "r²SCAN band edges, in the primitive cell, 2 runs (4 atoms): 6 to 10 s each on 32 vCPUs (AMD EPYC).", "HSE06 relaxation, in the main cell, 15 runs: 5 to 23 s each on one H100.", "r²SCAN relaxation, in the large cell: 29 s on 32 vCPUs (AMD EPYC).", "r²SCAN relaxation, in the large cell, 4 runs: 5 to 8 s each on one H100.", "PBE0 relaxation, in the main cell, 5 runs: 4 to 11 s each on one H100.", "PBE0 band edges, in the primitive cell (4 atoms): 9 s on 32 vCPUs (AMD EPYC)."]}